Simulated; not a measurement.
{"material": "Fm-3m Co₂MnSi(110) on Fm-3m NiSi₂(110)", "family": "joints between two conductors", "design": {"substrate": "NiSi2", "film": "Co2MnSi", "fit": 1}, "method": "One abrupt interface between two stoichiometric slabs in vacuum, at 0 K, with the film strained to the substrate. Indices are on the axes of each space group's standard setting. Each crystal was relaxed beforehand in r²SCAN+rVV10 in VASP. The learned potential PET-MAD ranked its faces and endings, and with D3 chose the arrangement, and but for magnetic metals and some other magnets set the film's thinning and inner displacements and each slab's far face, which DFT holds as they are. r²SCAN+rVV10 in our DFT code (PAW, 480 eV, dipole correction) relaxed up to 6 Å on each side of the interface, and the same atoms of each slab alone, for up to three pairs of endings. The values are those of the pair with the highest work of separation less the cost of its two cuts, which is the potential's less what the bare slabs gain in DFT.", "check_against_measurements": {"summary": "The works were compared with published values for 30 pairs. The 6 pairs of solid elements, whose values rest on estimated surface energies, were 0.27 J/m² off (root mean square), but the 24 of a metal on a carbide, nitride or boride, mostly measured as liquid drops and then raised by 28% (the median by which the solid metals' calculated surface energies exceed their liquids' measured surface tensions), were 1.3 J/m² too high on average, and their differences hardly beat predicting none (1.15 against 1.26 J/m²). The work functions of 41 faces, nearly all of elements, were 0.31 eV off, and 0.11 eV too low on average. Works between other compounds, and the distance, are unchecked. About a fifth of the library was added after this comparison: most of its magnets, ordered alloys and semimetals, every crystal of over 24 atoms, and those with Pr, Nd or a noble gas.", "properties": {"work of separation": {"bar": "missed, with an error in a change of 1.18 J/m², against a bar of 0.45 and 1.44 for predicting no change", "least_change_taken_as_resolved": "1.45 J/m²"}, "contact potential": {"bar": "missed, with an error in a change of 0.41 eV, against a bar of 0.30 and 0.82 for predicting no change", "least_change_taken_as_resolved": "0.45 eV"}}}, "warnings": ["Nothing tests how far the two crystals would react in time, or whether this interface could be grown. Other faces, endings or oxygen contents can give very different values."], "substrate": {"formula": "NiSi2", "space_group": "Fm-3m", "lattice_lengths_A": [5.375, 5.375, 5.375], "face": "(110)", "cells_in_the_ending": 1, "outer_planes_before_relaxing": "NiSi₂, NiSi₂ at 1.9 Å", "on_the_relaxed_bare_face": "each element's outermost atom lies at a depth of 0.0 Å for Si and 0.1 Å for Ni", "bare_work_function_eV": 4.7}, "film": {"formula": "Co2MnSi", "space_group": "Fm-3m", "lattice_lengths_A": [5.573, 5.573, 5.573], "face": "(110)", "cells_in_the_ending": 1, "outer_planes_before_relaxing": "Co₂MnSi, Co₂MnSi at 2.0 Å", "on_the_relaxed_bare_face": "each element's outermost atom lies at a depth of 0.0 Å for Mn, 0.2 Å for Co and 0.2 Å for Si", "note": "The lattice lengths are the unstrained crystal's, and the bare levels the strained film's.", "bare_work_function_eV": 4.75}, "fit": "1 cell of Co₂MnSi(110) on 1 of NiSi₂(110), with [1-10] along [1-10], in 20.4 Å² and 45 atoms; the film is strained by −3.6% and −3.6% in the plane and +3.9% along its normal", "values": {"work_of_separation_J_per_m2": 4.17, "shortest_distance_across_A": 2.27, "contact_potential_eV": 0.05}, "standard_errors": {}, "definitions": {"work_of_separation_J_per_m2": "The energy to part the interface into two relaxed slabs, with the film still strained.", "shortest_distance_across_A": "The shortest distance between an atom of the substrate and one of the film.", "contact_potential_eV": "The film's work function less the substrate's, on the bare faces that join."}, "search": ["the learned potential PET-MAD, with D3's dispersion, relaxed 32 placings, and has a work of separation of 3.57 J/m² for this one", "NiSi₂ ends, before relaxing and in one cell of its face, in NiSi₂, NiSi₂ at 1.9 Å", "Co₂MnSi ends, before relaxing and in one cell of its face, in Co₂MnSi, Co₂MnSi at 2.0 Å", "the potential has no spin, and was given Ni in place of Co", "in the search, ferromagnetic Co₂MnSi kept its bulk's structure throughout"], "other_endings": [], "bonding": "shortest distance across 2.27 Å (Co–Si, the film's atom first); contacts within 1.17 times their covalent radii and 0.7 Å of both atoms' shortest: Co–Si 19.6 per nm² at 2.27–2.34 Å, Mn–Ni 4.9 per nm² at 2.47 Å, Si–Ni 4.9 per nm² at 2.51 Å, Mn–Si 9.8 per nm² at 2.66 Å, Co–Ni 9.8 per nm² at 2.70 Å", "structure": {"cell_A": [[3.8, 0.0, 0.0], [0.0, 5.375, 0.0], [0.0, 0.0, 38.4]], "symbols": "Ni Si Si Ni Si Si Ni Si Si Ni Si Si Ni Si Si Ni Si Si Ni Si Si Co Co Mn Si Co Co Mn Si Co Co Mn Si Co Co Mn Si Co Co Mn Si Co Co Mn Si", "substrate_atoms": 21, "positions_from_the_learned_potential_A": [[0.0, 0.0, 7.53], [1.9, 1.43, 7.42], [1.9, 3.95, 7.42], [1.9, 2.69, 9.47], [0.0, 4.03, 9.31], [0.0, 1.35, 9.32], [3.8, 0.0, 11.26], [1.9, 1.33, 11.27], [1.9, 4.05, 11.27], [1.9, 2.69, 13.14], [0.0, 4.03, 13.14], [0.0, 1.34, 13.14], [3.8, 5.37, 15.02], [1.9, 1.33, 15.03], [1.9, 4.04, 15.04], [1.9, 2.69, 16.9], [3.8, 4.01, 16.92], [0.0, 1.33, 16.92], [3.79, 5.37, 18.74], [1.91, 1.35, 18.79], [1.89, 3.9, 18.9], [0.1, 5.26, 30.98], [0.1, 2.57, 30.98], [2.0, 1.23, 30.98], [2.0, 3.91, 30.98], [2.0, 2.57, 28.94], [2.0, 5.26, 28.94], [0.1, 3.91, 28.94], [0.1, 1.23, 28.94], [0.1, 5.26, 26.89], [0.1, 2.57, 26.89], [2.0, 1.23, 26.89], [2.0, 3.91, 26.89], [2.0, 2.57, 24.84], [2.0, 5.26, 24.84], [0.1, 3.91, 24.84], [0.1, 1.23, 24.84], [0.1, 5.26, 22.79], [0.1, 2.57, 22.79], [2.0, 1.23, 22.79], [2.0, 3.91, 22.79], [2.0, 2.57, 20.75], [2.0, 5.26, 20.75], [0.1, 3.91, 20.75], [0.1, 1.23, 20.75]], "relaxed_positions_A": [[0.0, 0.0, 7.53], [1.9, 1.43, 7.42], [1.9, 3.95, 7.42], [1.9, 2.69, 9.47], [0.0, 4.03, 9.31], [0.0, 1.35, 9.32], [3.8, 0.0, 11.26], [1.9, 1.33, 11.27], [1.9, 4.05, 11.27], [1.9, 2.69, 13.14], [0.0, 4.03, 13.14], [0.0, 1.34, 13.14], [3.81, 5.38, 15.04], [1.91, 1.34, 15.04], [1.91, 4.04, 15.04], [1.92, 2.69, 16.89], [3.82, 4.02, 16.96], [0.01, 1.34, 16.96], [3.82, 5.38, 18.76], [1.92, 1.38, 18.82], [1.92, 3.9, 18.89], [0.02, 5.29, 30.94], [0.02, 2.6, 30.94], [1.92, 1.25, 30.94], [1.92, 3.94, 30.94], [1.92, 2.6, 28.89], [1.92, 5.29, 28.89], [0.02, 3.94, 28.89], [0.02, 1.25, 28.89], [0.02, 5.29, 26.84], [0.02, 2.6, 26.84], [1.92, 1.25, 26.84], [1.92, 3.94, 26.84], [1.92, 2.58, 24.82], [1.92, 5.29, 24.83], [0.02, 3.94, 24.84], [0.02, 1.25, 24.83], [0.02, 5.26, 22.8], [0.02, 2.63, 22.82], [1.92, 1.25, 22.81], [1.92, 3.95, 22.82], [1.92, 2.56, 20.76], [1.92, 5.35, 20.69], [0.02, 3.91, 20.75], [0.02, 1.29, 20.92]], "largest_force_eV_per_A": 0.067}, "run_times": ["structure search with the learned potential PET-MAD and D3 (45 atoms): 123 s on 16 vCPUs (AMD EPYC).", "r²SCAN+rVV10 relaxation of a slab in our DFT code, 3 runs (21 to 45 atoms): 27 to 235 s each on 16 vCPUs (AMD EPYC, Intel Xeon).", "r²SCAN+rVV10 single point of a slab in our DFT code, 3 runs (21 to 45 atoms): 14 to 120 s each on 16 vCPUs (AMD EPYC)."]}